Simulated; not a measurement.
{"formula": "ScVO4", "space_group": "I4_1/amd", "property": "lattice thermal conductivity", "of": {"temperature_K": 600}, "method": {"name": "the phonons' Boltzmann equation with three-phonon, four-phonon and isotope scattering, and wave-like tunnelling between branches, on forces from r²SCAN", "program": "The DFT code, phono3py 4.13 and FourPhonon 1.3, with our own scripts for the force constants", "known_error": "In our tests near 300 K, some in PBEsol, crystals that were too anharmonic for this method or had imaginary modes came out at 0.3 to 4 times the measured value."}, "notes": ["Wavevectors q are in the reciprocal axes of the conventional cell.", "The remaining notes are on the crystal's structure and ground state.", "In our tests on thirteen oxides of pentavalent V, the gap in r²SCAN was from 13% narrower than the measured one to 30% wider, and more often wider."], "caution": "Some of these results are doubtful; see the notes after them.", "values": {"conductivity_W_per_m_K": null}, "structure": {"origin_choice": 2, "cell": {"a": 6.78, "c": 6.118}, "sites": [["Sc", "4a", 0, 0.75, 0.125], ["V", "4b", 0, 0.25, 0.375], ["O", "16h", 0, 0.0571, 0.197]], "relaxed_in": "r²SCAN", "starting_structure": "a measured one from the Crystallography Open Database"}, "ground_state": {"method": "r²SCAN", "program": "dft", "energy_above_hull_meV_per_atom": 0, "magnetic_order": "none"}, "notes_on_the_results": {"notes": ["The conductivity isn't settled, since at 600 K the calculated widths of its phonons are on average 8.5% of their frequencies, and we trust this perturbation theory only up to 8%. The fitted force constants give no imaginary phonon.", "The solution itself came to 2.44 W/(m K), as a mean over directions. That and the figures below may be far off, and count as no values. In our tests, crystals that were too anharmonic mostly came out at 0.4 to 0.9 times their measured conductivities, but CuI at 4 times. The force constants were fitted to the forces in 76 randomly displaced supercells, with Born charges found by perturbation theory with r²SCAN.", "By direction, the solution came to 2.40 W/(m K) in the plane of a and b, and 2.51 along c.", "The heat capacity is 3.20 MJ/(m³ K). In displacements as large as classical thermal motion's, the cubic forces are 20% of the harmonic ones. The strongest bonds set that figure, which says little of a loosely held atom. Over all the modes, most of which carry little heat, the phonons' widths are on average 8.5% of their frequencies. Four-phonon collisions make 25% of the scattering of those that carry the heat.", "Half of the heat is carried by phonons below 153 cm⁻¹, and nine tenths below 460, in a spectrum that reaches 983 and whose widest gap runs from 520 to 783. Half is carried by free paths of over 1.2 nm, in modes that hold 5.8% of the heat capacity. Half is carried by phonons that are faster than 3.0 km/s, and half by those that live longer than 0.41 ps. These medians follow whichever modes still carry the heat, so more scattering can raise them.", "By frequency, in steps of 100 cm⁻¹ from zero, the shares of the heat are 37, 26, 16, 10, 2, 0, 0, 0 and 7%, with 2% above 900. By branch, counted from the lowest at each wavevector, the first 6 carry 12, 18, 12, 3, 3 and 4%, and the other 30 together 47%.", "These are the 8 modes with the largest shares of the heat on this mesh of 686 wavevectors, each with its number of equivalent wavevectors, its frequency, speed and lifetime, and their joint share: branch 2 at q = (1/7, 0, 0), ×4, 21 cm⁻¹, 3.0 km/s, 31 ps, 5.7%; branch 3 at q = (1/7, 1/7, 0), ×4, 73 cm⁻¹, 7.2 km/s, 3.4 ps, 3.2%; branch 3 at q = (1/7, 0, 0), ×4, 59 cm⁻¹, 8.0 km/s, 2.3 ps, 3.0%; branch 2 at q = (1/7, 0, 1/7), ×8, 51 cm⁻¹, 4.8 km/s, 2.3 ps, 2.0%; branch 3 at q = (1/7, 0, 1/7), ×8, 82 cm⁻¹, 7.4 km/s, 0.58 ps, 1.2%; branch 1 at q = (2/7, 0, 0), ×4, 42 cm⁻¹, 2.8 km/s, 10 ps, 1.2%; branch 3 at q = (0, 0, 1/7), ×2, 71 cm⁻¹, 8.9 km/s, 1.1 ps, 1.1%; branch 1 at q = (2/7, 1/7, 1/7), ×16, 65 cm⁻¹, 4.0 km/s, 1.2 ps, 1.1%. The modes nearest Γ also stand for the longer waves that the mesh misses, so their shares, and those of the lowest frequencies, depend on the mesh. The four-phonon rates are sampled at random, so the lifetime and share of a mode that is scattered mostly that way can be far off.", "It would be 23% higher without four-phonon scattering, the same with one isotope of each element, and the same by relaxation times, which treat every collision as resisting the flow. Tunnelling between modes gives 40% of it, or 0.98 W/(m K), which is left out of the shares of the heat above. Tunnelling isn't calculated again for any figure in grains, with one isotope or without four-phonon scattering. Our own correction for the longest sound waves, which phono3py's mesh samples poorly, gives 5% of the conductivity. In grains of 100 nm, whose walls scatter every phonon, it is 2.34 W/(m K), or 96% as much.", "At 600 K its phonons are strongly damped. Heat then also shifts their frequencies, which is left out, and can change the value by a third or more.", "A separate calculation of its harmonic spectrum, by frozen waves, found no imaginary mode at its own wavevectors."]}, "run_times": {"this_property": ["Drawing of randomly displaced supercells: 2 s on 4 vCPUs (AMD EPYC).", "r²SCAN single point, 42 runs: from 12 s (36 atoms, 2×2×2 k-mesh) to 60 s (60 atoms, 6 k-points) on 4 vCPUs, summing to 18 min.", "r²SCAN single point, 38 runs: from 9 s (60 atoms, 2×2×2 k-mesh) to 35 s (60 atoms, 12 k-points) on 16 vCPUs, summing to 11 min.", "r²SCAN DFPT permittivity and Born charges with their ground state (12 atoms, 4×4×4 k-mesh): 1.7 min on 4 vCPUs (Intel Xeon).", "phono3py and FourPhonon, phonon Boltzmann transport with three-phonon scattering and randomly sampled four-phonon processes, after a fit of force constants to given forces (12 atoms, 686 three-phonon q-points): 2.9 min on 16 vCPUs (AMD EPYC).", "Together these used 5.2 vCPU-hours."]}}